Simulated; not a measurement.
{"formula": "Sc2ZrS", "space_group": "R3m", "property": "optical response and colour of a metal", "method": {"name": "r²SCAN", "program": "dft", "known_error": "In our tests on 21 metals, its reflectance near 633 nm missed the measured one by 4 percentage points in the median, but by 19 to 28 in copper, TiN and AuAl₂, and in an earlier test by 38 in VN."}, "notes": ["The spectrum is that of independent particles, without local fields or spin–orbit coupling. The free electrons' damping isn't calculated, but taken as 0.1 eV. The transitions between bands are smeared by 0.1 eV, and their lifetimes, which would smooth peaks and dips, are left out.", "A reflectance is a flat surface's at normal incidence, and the colour is that of its mirror reflection in daylight. They and ε are means over polarisations. The film is free-standing and has that mean ε, and the sunlight is AM1.5G. The sphere is far smaller than the wavelength, and a value for a range is a mean over photon energy.", "The lowest plasmon is taken as the first energy at which ε₁ rises through zero with an ε₂ under 2, or under 5 if that zero is sharp. The strongest peak of energy loss can lie far higher. Over 8 eV ε₁ often grazes zero, so the plasmon can be many eV wide, and another zero could have counted. Its energy hasn't been tested against measurement."], "values": {"unscreened_plasma_energy_of_free_electrons_eV": 2.97, "least_unscreened_plasma_energy_over_polarisations_eV": 2.85, "polarisation_of_plasmon_and_onset": "none, as they are those of the mean ε", "lowest_plasmon_eV": 17.04, "interband_onset_eV": null, "reflectance_percent": {"450 nm": 46, "550 nm": 49, "633 nm": 54, "650 nm": 55}, "permittivity_at_633_nm": {"ε1": -0.33, "ε2": 17}, "interband_ε2": {"0.5 eV": 32, "0.75 eV": 46, "1 eV": 30, "1.25 eV": 14, "1.5 eV": 20, "2 eV": 16, "3 eV": 10, "5 eV": 6.6}, "plasmonic_quality_−ε1/ε2_at_633_nm": 0.02, "colour_CIELAB": {"L*": 76, "a*": 1, "b*": 4, "C*": 4}, "sunlight_absorbed_by_an_opaque_piece_percent": 47, "daylight_through_a_10_nm_film_percent": 29, "width_of_hyperbolic_range_eV": 0.0, "absorption_of_a_small_sphere_in_water_um2_per_um3": {"400 to 700 nm": 20, "700 to 1350 nm": 5.7}, "mean_interband_ε2_from_800_to_2500_nm": 29}, "structure": {"cell": {"a": 3.43, "c": 25.079}, "sites": [["Sc", "3a", 0, 0, 0], ["Sc", "3a", 0, 0, 0.2031], ["Zr", "3a", 0, 0, 0.4341], ["S", "3a", 0, 0, 0.6013]], "relaxed_in": "r²SCAN", "starting_structure": "a calculated one from the Alexandria database"}, "ground_state": {"method": "r²SCAN", "program": "dft", "energy_above_hull_meV_per_atom": 82, "magnetic_order": "none"}, "notes_on_the_results": {"notes": ["The free electrons' plasma energy is 2.97 eV (3.0 across c and 2.8 along c). The mean ε₁ first rises through zero at 0.45 eV, but with an ε₂ of 37 that is too damped to count as a plasmon. The lowest zero that is sharp, or has little loss, is the plasmon at 17.04 eV.", "Up to 8 eV, the mean ε₂ of the transitions between bands has local peaks of 46 at 0.7 eV and 20 at 1.6 eV. It is already over 1 at 0.3 eV, the lowest energy that is looked at, so no onset is given. A clear window, in which it stays under 1 just above the plasmon, is looked for only where the plasmon lies under 5 eV.", "At 633 nm, by axis, ε is 3.2 + 19i across c and −7.4 + 12i along c. Depending on the polarisation, it reflects 51% across c and 61% along c, a contrast of 10 points.", "The absorption of a small sphere of it in water has no strong, clear peak between 0.5 and 5 eV, but rises to 68 μm² per μm³ by 5 eV. The sphere's plasmon needs ε₁ near −3.5 and a small ε₂.", "From 0.95 eV to 2.31 eV, ε₁ is negative for one polarisation and positive for another, and that is the widest of several such stretches. But to count as hyperbolic it has to be larger in size than ε₂ in both, and no such range is 0.05 eV wide. Within that stretch it comes nearest at 1.26 eV, where ε is 9.8 + 12i across c and −16 + 19i along c."]}, "run_times": {"this_property": ["r²SCAN single point with independent-particle optics (4 atoms, 784 k-points, 61 bands, k·p interpolation between the k-points): 39 s on 4 vCPUs (Intel Xeon)."]}}